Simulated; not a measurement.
{"formula": "LaB4", "space_group": "P4/mbm", "property": "relaxed structure and ground state", "method": {"name": "vdW-DF2", "program": "VASP 6.6.1", "in_general": "The crystal is relaxed with density functional theory in VASP, a plane-wave PAW code, using vdW-DF2, a nonlocal van der Waals functional, with spin. DFT starts from a learned potential's guess (PET-MAD or PET-OMat) where that lies near the starting structure, and from the starting structure too where the guess goes far. A few collinear magnetic orders are tried wherever a moment survives, and the relaxation keeps the starting symmetry unless such an order lowers it. All this is at 0 K, for perfectly ordered crystals, without zero-point energy, spin–orbit coupling or a Hubbard U. VASP gives the energies, forces and stresses, and our own optimiser moves the atoms and the cell, with the stress corrected for the finite cutoff."}, "structure": {"cell": {"a": 7.398, "c": 4.249}, "sites": [["La", "4g", 0.1816, 0.6816, 0], ["B", "4e", 0, 0, 0.2069], ["B", "4h", 0.4102, 0.9102, 0.5], ["B", "8j", 0.0387, 0.1721, 0.5]], "relaxed_in": "vdW-DF2", "starting_structure": "a measured one from the Crystallography Open Database", "before_relaxation": {"space_group": "P4/mbm", "cell": {"a": 7.324, "c": 4.181}, "sites": [["La", "4g", 0.1834, 0.6834, 0], ["B", "4e", 0, 0, 0.2088], ["B", "4h", 0.4116, 0.9116, 0.5], ["B", "8j", 0.0394, 0.1743, 0.5]]}}, "values": {"volume_Å3_per_atom": 11.63, "density_g_per_cm3": 5.2, "formation_energy_eV_per_atom": -0.501, "band_gap_eV": 0.0, "magnetic_order": "none"}, "measured": ["Measured at an unlisted temperature: a = 7.324 Å and c = 4.181 Å (Kato et al., Acta Crystallographica B, 1974; COD 2105437). The relaxed volume is 3.7% larger. In the measured cell, the relaxed fractional coordinates put every atom within 0.02 Å of its measured place."], "notes_on_the_results": {"notes": ["Relaxed LaB₄: space group P4/mbm, 20 atoms in the primitive cell, 11.63 Å³ per atom, 5.20 g/cm³", "Neighbours: La has 18 B at 2.85 to 3.20 Å and 5 La (1 at 3.80 and 4 at 3.83 Å). B1 has 5 B (1 at 1.76 and 4 at 1.80 Å) and 4 La at 2.85 Å. B2 has 3 B (2 at 1.80 and 1 at 1.88 Å) and 6 La (4 at 3.00 and 2 at 3.20 Å). B3 has 5 B (3 at 1.80 and 2 at 1.85 Å) and 4 La (2 at 2.89 and 2 at 2.97 Å).", "Formation energy: −0.501 eV per atom, from double hcp La (space group P6_3/mmc) and α-rhombohedral B (space group R-3m).", "Magnetism: no moments survive from a start with parallel spins.", "Band gap (vdW-DF2): none, as the valence and conduction bands overlap, by at least 0.55 eV. The density of states at the Fermi level, averaged over about 0.1 eV, is 0.12 per eV per atom."]}, "run_times": {"this_calculation": ["VASP, vdW-DF2 single point, 2 runs (20 atoms): 67 s (24 k-points, spin-polarised, light settings) and 83 s (192 k-points) on 32 vCPUs (AMD EPYC).", "The learned potential PET-OMat, finite-difference Hessian to precondition DFT's relaxation (20 atoms): 13 s on 4 vCPUs (AMD EPYC).", "VASP, vdW-DF2 relaxation (20 atoms, 80 k-points, 4 steps): 3.6 min on 32 vCPUs (AMD EPYC).", "VASP, vdW-DF2 single point with band energies (20 atoms, 192 k-points, bands at 297 k-points): 5.8 min on 32 vCPUs (AMD EPYC).", "Together these used 6.4 vCPU-hours."]}}